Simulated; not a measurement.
{"series": "The ions of LuBrₙ, in the gas", "what_changes": "the number of Br ligands, n", "about": "These values are gathered from the members' own records, and the series may have further members that aren't given here. A pair of members is compared in the methods that have both. The methods disagree on it if two put it in opposite orders, each by more than any stated margin, and it's otherwise too close to tell if one is within that margin. Signs are counted likewise. A percentage is null where the mean size is within the margin. Agreement between methods doesn't show that they're right.", "quantities": [{"quantity": "the vertical ionisation energy, in eV", "methods_and_checks": ["Single points in PySCF, in a triple-zeta basis with diffuse functions (quadruple zeta for CCSD(T)), on ωB97X-D3(BJ) structures, with a shared spin–orbit shift and, unless the value is vertical, zero-point energy. A member may never have been made. The check that follows covers only the members that are marked as within it. On 24 measured vertical ionisation energies of transition metals' compounds (d⁰ and d¹⁰ halides and oxides, metallocenes and two carbonyls), ωB97M-V is off by a mean of 0.22 eV (2.3%), which passes the limit of 5% that was set beforehand, as do its trends."], "members": [{"member": "LuBr", "ωB97M-V": 7.24, "PBE0-D3(BJ)": 6.96, "r²SCAN-D4": 6.82, "B2GP-PLYP-D3(BJ)": 7.01, "CCSD(T)": 7.09}, {"member": "LuBr2", "ωB97M-V": 7.01, "PBE0-D3(BJ)": 7.07, "r²SCAN-D4": 7.06, "B2GP-PLYP-D3(BJ)": 7.03, "CCSD(T)": 6.96}, {"member": "LuBr3", "ωB97M-V": 10.7, "PBE0-D3(BJ)": 10.17, "r²SCAN-D4": 9.94, "B2GP-PLYP-D3(BJ)": 10.5, "CCSD(T)": 10.79}], "agreement": {"margin": 0.05, "all methods": {"on_each_member's_sign": {"agree": 3, "disagree": 0}, "on_each_pair's_order": {"agree": 2, "disagree": 1}}, "PBE0-D3(BJ) against ωB97M-V": {"on_each_member's_sign": {"agree": 3, "disagree": 0}, "on_each_pair's_order": {"agree": 2, "disagree": 1}, "mean_difference": -0.25, "mean_absolute_difference_as_percent_of_the_mean_size": 3.5, "mean_absolute_difference_in_changes_between_members_as_percent_of_their_mean_size": 16.0}, "r²SCAN-D4 against ωB97M-V": {"on_each_member's_sign": {"agree": 3, "disagree": 0}, "on_each_pair's_order": {"agree": 2, "disagree": 1}, "mean_difference": -0.377, "mean_absolute_difference_as_percent_of_the_mean_size": 4.9, "mean_absolute_difference_in_changes_between_members_as_percent_of_their_mean_size": 22.0}, "B2GP-PLYP-D3(BJ) against ωB97M-V": {"on_each_member's_sign": {"agree": 3, "disagree": 0}, "on_each_pair's_order": {"agree": 2, "disagree": 0, "too_close_to_tell": 1}, "mean_difference": -0.137, "mean_absolute_difference_as_percent_of_the_mean_size": 1.8, "mean_absolute_difference_in_changes_between_members_as_percent_of_their_mean_size": 6.8}, "CCSD(T) against ωB97M-V": {"on_each_member's_sign": {"agree": 3, "disagree": 0}, "on_each_pair's_order": {"agree": 3, "disagree": 0}, "mean_difference": -0.0367, "mean_absolute_difference_as_percent_of_the_mean_size": 1.2, "mean_absolute_difference_in_changes_between_members_as_percent_of_their_mean_size": 6.5}}}, {"quantity": "the adiabatic ionisation energy, in eV", "methods_and_checks": ["Single points in PySCF, in a triple-zeta basis with diffuse functions (quadruple zeta for CCSD(T)), on ωB97X-D3(BJ) structures, with a shared spin–orbit shift and, unless the value is vertical, zero-point energy. A member may never have been made. Each ion has the lowest form that any start reached. Other isomers weren't searched for, and may lie lower. The check that follows covers only the members that are marked as within it. On 23 measured adiabatic ionisation energies of transition metals' compounds (small oxides, carbonyls, Cp compounds and three monofluorides), ωB97M-V is off by a mean of 0.22 eV (2.9%), which passes the limit of 5% that was set beforehand, as do its trends."], "members": [{"member": "LuBr", "ωB97M-V": 7.19, "PBE0-D3(BJ)": 6.91, "r²SCAN-D4": 6.76, "B2GP-PLYP-D3(BJ)": 6.98, "CCSD(T)": 7.09}, {"member": "LuBr2", "ωB97M-V": 6.89, "PBE0-D3(BJ)": 6.91, "r²SCAN-D4": 6.88, "B2GP-PLYP-D3(BJ)": 6.92, "CCSD(T)": 6.91}, {"member": "LuBr3", "ωB97M-V": 10.03, "PBE0-D3(BJ)": 9.84, "r²SCAN-D4": 9.83, "B2GP-PLYP-D3(BJ)": 10.0, "CCSD(T)": 10.12}], "agreement": {"margin": 0.05, "all methods": {"on_each_member's_sign": {"agree": 3, "disagree": 0}, "on_each_pair's_order": {"agree": 2, "disagree": 1}}, "PBE0-D3(BJ) against ωB97M-V": {"on_each_member's_sign": {"agree": 3, "disagree": 0}, "on_each_pair's_order": {"agree": 2, "disagree": 0, "too_close_to_tell": 1}, "mean_difference": -0.15, "mean_absolute_difference_as_percent_of_the_mean_size": 2.0, "mean_absolute_difference_in_changes_between_members_as_percent_of_their_mean_size": 9.6}, "r²SCAN-D4 against ωB97M-V": {"on_each_member's_sign": {"agree": 3, "disagree": 0}, "on_each_pair's_order": {"agree": 2, "disagree": 1}, "mean_difference": -0.213, "mean_absolute_difference_as_percent_of_the_mean_size": 2.7, "mean_absolute_difference_in_changes_between_members_as_percent_of_their_mean_size": 13.4}, "B2GP-PLYP-D3(BJ) against ωB97M-V": {"on_each_member's_sign": {"agree": 3, "disagree": 0}, "on_each_pair's_order": {"agree": 3, "disagree": 0}, "mean_difference": -0.07, "mean_absolute_difference_as_percent_of_the_mean_size": 1.1, "mean_absolute_difference_in_changes_between_members_as_percent_of_their_mean_size": 7.6}, "CCSD(T) against ωB97M-V": {"on_each_member's_sign": {"agree": 3, "disagree": 0}, "on_each_pair's_order": {"agree": 3, "disagree": 0}, "mean_difference": 0.00333, "mean_absolute_difference_as_percent_of_the_mean_size": 0.9, "mean_absolute_difference_in_changes_between_members_as_percent_of_their_mean_size": 6.1}}}, {"quantity": "the adiabatic electron affinity, in eV", "methods_and_checks": ["Single points in PySCF, in a triple-zeta basis with diffuse functions (quadruple zeta for CCSD(T)), on ωB97X-D3(BJ) structures, with a shared spin–orbit shift and, unless the value is vertical, zero-point energy. A member may never have been made. Each ion has the lowest form that any start reached. Other isomers weren't searched for, and may lie lower. The check that follows covers only the members that are marked as within it. On 36 measured adiabatic electron affinities of transition metals' compounds (mostly oxides and carbonyls, with only two halides), ωB97M-V is off by a mean of 0.20 eV (9.8%), which passes the limit of 12% that was set beforehand, as do its trends."], "members": [{"member": "LuBr", "note": "The spin–orbit shift, which is only rough for a transition metal's ions, is 0.15 eV for this value. LuBr⁻ holds its electron so weakly that more diffuse functions might bind it markedly more.", "ωB97M-V": 0.24, "PBE0-D3(BJ)": 0.5, "r²SCAN-D4": 0.62, "B2GP-PLYP-D3(BJ)": 0.28, "CCSD(T)": 0.44}, {"member": "LuBr2", "ωB97M-V": 1.93, "PBE0-D3(BJ)": 1.71, "r²SCAN-D4": 1.56, "B2GP-PLYP-D3(BJ)": 1.81, "CCSD(T)": 1.92}, {"member": "LuBr3", "ωB97M-V": 1.56, "PBE0-D3(BJ)": 1.67, "r²SCAN-D4": 1.7, "B2GP-PLYP-D3(BJ)": 1.62, "CCSD(T)": 1.67}], "agreement": {"margin": 0.05, "all methods": {"on_each_member's_sign": {"agree": 3, "disagree": 0}, "on_each_pair's_order": {"agree": 2, "disagree": 1}}, "PBE0-D3(BJ) against ωB97M-V": {"on_each_member's_sign": {"agree": 3, "disagree": 0}, "on_each_pair's_order": {"agree": 2, "disagree": 0, "too_close_to_tell": 1}, "mean_difference": 0.05, "mean_absolute_difference_as_percent_of_the_mean_size": 15.8, "mean_absolute_difference_in_changes_between_members_as_percent_of_their_mean_size": 28.4}, "r²SCAN-D4 against ωB97M-V": {"on_each_member's_sign": {"agree": 3, "disagree": 0}, "on_each_pair's_order": {"agree": 2, "disagree": 1}, "mean_difference": 0.05, "mean_absolute_difference_as_percent_of_the_mean_size": 23.9, "mean_absolute_difference_in_changes_between_members_as_percent_of_their_mean_size": 44.4}, "B2GP-PLYP-D3(BJ) against ωB97M-V": {"on_each_member's_sign": {"agree": 3, "disagree": 0}, "on_each_pair's_order": {"agree": 3, "disagree": 0}, "mean_difference": -0.00667, "mean_absolute_difference_as_percent_of_the_mean_size": 5.9, "mean_absolute_difference_in_changes_between_members_as_percent_of_their_mean_size": 10.7}, "CCSD(T) against ωB97M-V": {"on_each_member's_sign": {"agree": 3, "disagree": 0}, "on_each_pair's_order": {"agree": 3, "disagree": 0}, "mean_difference": 0.1, "mean_absolute_difference_as_percent_of_the_mean_size": 8.6, "mean_absolute_difference_in_changes_between_members_as_percent_of_their_mean_size": 12.4}}}, {"quantity": "the peak of the total cross section for ionisation by electrons, in Å²", "methods_and_checks": ["The binary-encounter-Bethe (BEB) model, on PySCF's Hartree–Fock orbitals with its threshold moved to DFT's ionisation energy, or on G₀W₀'s levels from ωB97X-D3(BJ). Both have core potentials beyond Ne. On 1 measured peak cross section of a transition metal's compound, BEB on Hartree–Fock's levels is off by 0.30 Å² (2.0%), but that is too few to judge."], "members": [{"member": "LuBr", "BEB on Hartree–Fock's levels": 9.18, "BEB on G₀W₀'s levels": 9.98}, {"member": "LuBr2", "BEB on Hartree–Fock's levels": 12.2, "BEB on G₀W₀'s levels": 13.4}, {"member": "LuBr3", "BEB on Hartree–Fock's levels": 15.1, "BEB on G₀W₀'s levels": 16.7}], "agreement": {"BEB on G₀W₀'s levels against BEB on Hartree–Fock's levels": {"on_each_member's_sign": {"agree": 3, "disagree": 0}, "on_each_pair's_order": {"agree": 3, "disagree": 0}, "mean_difference": 1.2, "mean_absolute_difference_as_percent_of_the_mean_size": 9.9, "mean_absolute_difference_in_changes_between_members_as_percent_of_their_mean_size": 13.5}}}, {"quantity": "the mean static electronic polarisability, in Å³", "methods_and_checks": ["ωB97M-V without its VV10 term, in PySCF, with all electrons in x2c-TZVPPall and diffuse functions. The polarisability is the electronic part alone, from the dipole in small static fields. The check that follows covers only the members that are marked as within it. On 16 measured polarisabilities (of hydrides, halides, three metallocenes and OsO4), ωB97M-V is off by a mean of 0.31 Å³ (3.6%), which passes the limit of 6% that was set beforehand, as do its trends."], "members": [{"member": "LuBr", "ωB97M-V": 16.6}, {"member": "LuBr2", "ωB97M-V": 16.2}, {"member": "LuBr3", "ωB97M-V": 15.0}]}]}